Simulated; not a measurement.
{"material": "amorphous Si₅₉Na₃₃B₈ oxide", "nominal_atomic_percent": {"B": 3.25, "Na": 13.39, "O": 59.43, "Si": 23.94}, "how_its_cells_were_made": "The learned potential PET-MAD-S 1.6 cooled 6 melts of about 99 atoms (starting temperature 4100 to 4300 K) at 110 to 120 K/ps, with its pressure corrected to DFT's, to 45% of their starting temperature, and then to 300 K in a few ps. VASP, in r²SCAN+rVV10 without spin, then relaxed each glass's atoms and volume at 0 K. Springs kept the hot anions from pairing. So fast a quench leaves more disorder than a real glass has, and the composition may really crystallise or unmix.", "caution": "Some of these results are doubtful; see the notes after them.", "cell": "Number 2 of 6. One cell's values scatter about the glass's.", "atoms_in_the_cell": {"B": 3, "Na": 13, "O": 57, "Si": 23}, "structure": {"method": "A learned potential's quench, last relaxed in r²SCAN+rVV10 by our DFT code.", "cubic_cell_side_angstrom": 11.17, "positions_angstrom": {"B": [[1.72, 2.26, 2.5], [3.88, 3.32, 1.83], [8.13, 7.71, 5.39]], "Na": [[5.62, 4.17, 10.69], [10.1, 10.64, 8.56], [1.41, 7.24, 1.38], [10.41, 1.23, 3.24], [10.18, 8.62, 3.34], [2.08, 10.24, 2.13], [6.68, 6.05, 3.55], [8.1, 10.9, 4.29], [6.41, 5.84, 7.28], [0.2, 1.14, 11.03], [9.2, 5.19, 4.23], [0.35, 8.98, 10.57], [7.26, 8.71, 2.72]], "O": [[10.26, 5.5, 7.38], [8.46, 8.87, 5.04], [6.92, 8.09, 10.45], [3.47, 3.81, 0.59], [2.51, 8.92, 0.26], [7.87, 6.52, 5.7], [0.1, 7.7, 8.36], [1.18, 1.17, 2.0], [0.64, 7.58, 5.71], [2.04, 6.2, 7.47], [4.95, 3.13, 5.17], [4.7, 10.06, 7.35], [9.03, 1.27, 1.02], [9.69, 2.98, 7.11], [0.85, 3.56, 11.17], [2.64, 4.68, 9.53], [8.38, 0.8, 7.72], [3.21, 1.06, 7.52], [4.06, 8.33, 9.27], [3.27, 10.78, 9.67], [7.05, 10.46, 9.4], [7.53, 4.09, 3.4], [0.93, 3.28, 3.09], [7.08, 2.96, 1.02], [4.72, 7.59, 6.77], [8.82, 7.05, 9.02], [2.67, 2.08, 9.93], [5.62, 7.95, 4.15], [6.41, 1.73, 3.48], [0.86, 0.46, 8.89], [4.91, 5.64, 5.2], [3.06, 7.38, 4.79], [8.75, 6.88, 2.76], [5.09, 9.78, 0.02], [5.1, 3.75, 2.26], [9.54, 1.03, 5.29], [10.45, 7.71, 0.85], [7.35, 2.39, 5.95], [1.09, 3.76, 7.59], [1.22, 8.55, 3.26], [6.6, 5.63, 9.45], [9.43, 3.4, 10.77], [9.95, 10.48, 10.86], [11.11, 4.26, 5.26], [7.52, 1.85, 9.97], [9.4, 10.42, 2.5], [3.1, 2.5, 2.55], [5.31, 0.69, 5.68], [10.84, 5.51, 9.91], [2.35, 8.78, 7.35], [2.6, 4.25, 4.9], [3.75, 4.28, 7.2], [10.38, 5.16, 1.37], [8.28, 6.12, 0.28], [1.12, 5.96, 3.64], [7.49, 10.19, 0.81], [5.74, 1.21, 8.19]], "Si": [[1.52, 7.44, 4.32], [7.17, 0.79, 8.81], [4.62, 7.28, 5.15], [8.8, 1.78, 6.43], [9.45, 6.59, 1.35], [4.69, 0.48, 7.18], [6.05, 2.0, 5.06], [9.07, 10.74, 0.98], [7.59, 6.66, 10.08], [10.25, 6.43, 8.7], [2.37, 3.49, 10.6], [3.66, 9.42, 10.46], [1.27, 7.59, 7.2], [8.29, 2.37, 0.12], [1.17, 4.43, 4.19], [10.62, 4.44, 11.12], [2.39, 0.76, 8.94], [2.37, 4.71, 7.94], [6.63, 9.63, 10.73], [6.61, 3.14, 2.59], [3.96, 8.68, 7.7], [4.03, 4.34, 5.6], [10.84, 4.07, 6.86]]}}, "density": {"method": "The volume that VASP's r²SCAN+rVV10 gave after the learned potential's quench.", "known_error": "It was 4% from the measured density (root mean square) in 45 oxide glasses and dense films.", "g_per_cm3": 2.25}, "thermal_conductivity": {"method": "Calculated by the harmonic theory of Allen and Feldman, in r²SCAN+rVV10 without spin, by our plane-wave PAW DFT code. That relaxed the cell's atoms again at its volume, to 0.003 eV/Å, and found its force constants by perturbation theory, at 500 eV and Γ. They were interpolated to 4×4×4 wavevectors, with the long-ranged forces of the Born charges. A mode's diffusivity sums its couplings to the others by the heat flux, and we gave that sum's delta function a Gaussian's standard deviation of 1.4 meV, which is four spacings of the lower half of the modes. The modes have Bose–Einstein statistics, and the structure is frozen at every temperature. Anharmonicity, the long free paths of sound waves, any electrons' heat and a film's interfaces are left out.", "known_error": "It usually reads low, and it failed its check on films. For about 55 bulk oxide glasses at room temperature, it gave a median 0.8 of the measured value, and 0.65 to 1.1 for eight in ten. About a quarter of those were measured as diffusivities, which we multiplied by our own heat capacities. For 19 oxide and nitride films the median was 0.8 too, but that range was 0.5 to 1.6, and it predicted the changes between one laboratory's films no better than assuming none. In–Zn and In–Ga–Zn oxides read 0.45 to 0.75, and no oxide of Hf or Zr could be checked. Other temperatures are nearly unchecked, and the cold values can be much lower still, as Si₃N₄'s was at 100 K.", "at_300_k_w_per_m_k": 0.782, "along_x_y_and_z_at_300_k_w_per_m_k": [0.863, 0.753, 0.729], "by_temperature_w_per_m_k": {"100 K": 0.428, "150 K": 0.571, "200 K": 0.665, "250 K": 0.732, "300 K": 0.782, "400 K": 0.849, "500 K": 0.891, "600 K": 0.919}}, "dielectric_response": {"method": "Perturbation theory in r²SCAN+rVV10 by our DFT code, on a shifted 2×2×2 mesh, with the ions' part from the harmonic modes at Γ. One soft mode can dominate that part in a cell.", "known_error": "These weren't themselves checked against measurements. In 356 oxide cells both constants were a median 2% above those of a method in VASP, whose static constant erred by about 25% against measured oxides. That one was 1.6 to 1.8 times too high for five of nine films with much La or Zr, and only 0.4 to 0.6 of the four highest measured constants, those of Nb₂O₅, SrTa₂O₆, LaLuO₃ and a bismuth borate.", "electronic_dielectric_constant": 2.16, "static_dielectric_constant": 5.2, "mean_born_charges_e": {"B": 1.89, "Na": 1.06, "O": -1.59, "Si": 3.09}}, "notes_on_the_results": {"caution": ["In this cell, as last relaxed in r²SCAN+rVV10 by our DFT code, boron has only two neighbours within 2 Å at 1 of 3 sites. The learned potential's fast quench often leaves such atoms, which a real glass needn't have. In r²SCAN+rVV10, cells with them typically have a harmonic mode at 1,800 to 2,100 cm⁻¹, which cells without them lack."]}, "run_times": ["r²SCAN+rVV10 relaxation, perturbation theory with a field and Allen–Feldman sums in our DFT code (96 atoms): 374 s on 16 vCPUs (AMD EPYC)."]}